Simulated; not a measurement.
{"series": "Fluorite oxides with 1 Sr on cation sites and 1 anion vacancy, in a cell of 32 formula units, as a (111) film at -3% strain", "what_changes": "the host", "about": "These values are gathered from the members' own records, and the series may have further members that aren't given here. A pair of members is compared in the methods that have both. The methods disagree on it if two put it in opposite orders, each by more than any stated margin, and it's otherwise too close to tell if one is within that margin. Signs are counted likewise. A percentage is null where the mean size is within the margin. Agreement between methods doesn't show that they're right.", "quantities": [{"quantity": "the tetragonal (P4₂/nmc) phase's energy over that of the polar phase in the film's named orientation, in meV per formula unit"}, {"quantity": "the best-oriented polar phase's energy over that of the polar phase in the film's named orientation, in meV per formula unit"}, {"quantity": "the polar phase's gap, in eV", "methods_and_checks": ["DFT, from structures that the learned potential PET-MAD proposed. Each semilocal functional has its own relaxations, and any other method is a single point on those of r²SCAN+rVV10. A film is a bulk cell, strained from its own composition's stress-free polar phase. The gap counts a defect's level. The nearest checks against measurements follow. The HSE06 gap, against a film of Hf0.5Zr0.5O2: 6% too high on 1 value (mark 10%). This met our marks."], "members": [{"member": "Hf0.5Zr0.5O2"}, {"member": "HfO2"}, {"member": "ZrO2"}], "agreement": {"margin": 0.03, "all methods": {"on_each_member's_sign": {"agree": 3, "disagree": 0}, "on_each_pair's_order": {"agree": 2, "disagree": 0, "too_close_to_tell": 1}}}}, {"quantity": "the barrier to uniform reversal by the tetragonal structure, in meV per formula unit"}, {"quantity": "the barrier to uniform reversal across the cation planes, in meV per formula unit"}, {"quantity": "the barrier on the lowest free path found, in meV per formula unit"}, {"quantity": "the polarisation that reverses by the tetragonal structure, in μC/cm²", "methods_and_checks": ["DFT, from structures that the learned potential PET-MAD proposed. Each semilocal functional has its own relaxations, and any other method is a single point on those of r²SCAN+rVV10. A film is a bulk cell, strained from its own composition's stress-free polar phase. The nearest checks against measurements follow, for r²SCAN+rVV10. The polarisation by the tetragonal route, against spontaneous ones inferred from Y-doped HfO2 films: 12% off on 3 values (mark 20%). This met our marks. That polarisation, against √3 times the remanent one of (111) HfO2 films with Ce, Y or Zr: 2.1 times as large on 5 values (mark 20%); the changes are 46% off; 2 of 2 go the right way. This missed our marks. A remanent value counts only the part of a film that is polar and switches."], "members": [{"member": "Hf0.5Zr0.5O2", "note": "Its own record lists a doubt. In r²SCAN, the reversed state of the route by the tetragonal structure relaxed to a structure nearer to the tetragonal phase. In PBEsol, the reversed state of the route by the tetragonal structure relaxed to a structure nearer to the tetragonal phase. In LDA, the reversed state of the route by the tetragonal structure relaxed to a structure nearer to the tetragonal phase."}, {"member": "HfO2"}, {"member": "ZrO2", "note": "No value, as the reversed state relaxed to a structure nearer to the tetragonal phase."}]}, {"quantity": "the polarisation that reverses across the cation planes, in μC/cm²", "methods_and_checks": ["DFT, from structures that the learned potential PET-MAD proposed. Each semilocal functional has its own relaxations, and any other method is a single point on those of r²SCAN+rVV10. A film is a bulk cell, strained from its own composition's stress-free polar phase. The nearest checks against measurements follow, for r²SCAN+rVV10. The polarisation by the tetragonal route, against spontaneous ones inferred from Y-doped HfO2 films: 12% off on 3 values (mark 20%). This met our marks. That polarisation, against √3 times the remanent one of (111) HfO2 films with Ce, Y or Zr: 2.1 times as large on 5 values (mark 20%); the changes are 46% off; 2 of 2 go the right way. This missed our marks. A remanent value counts only the part of a film that is polar and switches."], "members": [{"member": "Hf0.5Zr0.5O2"}, {"member": "HfO2"}, {"member": "ZrO2"}], "agreement": {"all methods": {"on_each_member's_sign": {"agree": 3, "disagree": 0}, "on_each_pair's_order": {"agree": 2, "disagree": 0, "too_close_to_tell": 1}}}}]}